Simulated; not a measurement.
{"formula": "Pb2HgO2IBr", "space_group": "Cm", "property": "relaxed structure and formation energy", "method": {"name": "r²SCAN+rVV10", "program": "dft"}, "notes": ["A learned potential took the relaxation's first steps, and DFT finished it. No distortion of lower symmetry was looked for, except any that an order of spins or orbitals brings, so the crystal may be unstable against one.", "The values with spin–orbit coupling rest on a further run, with no atom moved. All the others leave it out. In our tests on four compounds of Pb, formation energies lay 0.12 eV per atom below measured enthalpies on average without the coupling, and 0.03 below with it.", "The hull is built from a list of measured and predicted phases of these elements, in the same method. Most of those were relaxed by a learned potential and then loosely by DFT, which in a few left the potential's cell as it was.", "Without spin–orbit coupling, which lowers free atoms of Tl, Pb, Bi and Po, the cohesive energy is too high.", "A label such as Pb1 counts that element's sites, in the structure's order.", "Our list of phases has no other structure of this formula, so none was compared.", "The gap in r²SCAN+rVV10 is typically 20 to 30% too narrow, by our tests.", "With spin–orbit coupling a gap in r²SCAN+rVV10 is usually too narrow, so it needn't be nearer the real one than the gap without."], "values": {"formation_energy_eV_per_atom": -0.978, "energy_above_hull_meV_per_atom": 4, "cohesive_energy_eV_per_atom": 3.2, "band_gap_eV": 2.23, "gap_is_direct": false, "least_direct_gap_eV": 2.61, "density_g_per_cm3": 8.3, "volume_Å3_per_atom": 24.39, "magnetic_order": "none", "formation_energy_with_spin_orbit_eV_per_atom": -0.895, "band_gap_with_spin_orbit_eV": 1.91, "least_direct_gap_with_spin_orbit_eV": 2.35, "dimensions_of_bonding": 3, "is_polar": true, "nearest_neighbours_Å": {"Hg–O": 2.05, "Pb–O": 2.34, "Hg–Br": 3.15, "Hg–I": 3.31}, "neighbours": {"Pb1": "3 O (1 at 2.36 and 2 at 2.44 Å) and 3 I (2 at 3.43 and 1 at 3.51 Å)", "Pb2": "3 O (1 at 2.34 and 2 at 2.44 Å), 3 Br (2 at 3.27 and 1 at 3.61 Å), 1 Hg at 3.60 Å and 2 I at 3.68 Å", "Hg": "2 O at 2.05 and 2.06 Å (178° apart), 2 Br at 3.15 Å and 2 I at 3.31 Å", "O1 and O2": "1 Hg at 2.05 to 2.06 Å and 3 Pb at 2.34 to 2.44 Å", "I": "2 Hg at 3.31 Å and 5 Pb (2 at 3.43, 1 at 3.51 and 2 at 3.68 Å)", "Br": "2 Hg at 3.15 Å and 2 Pb at 3.27 Å"}, "shortest_distances_of_other_pairs_Å": {"Pb–Pb": 3.78}, "lowest_mixture_of_other_formulas": [{"formula": "Pb2HgO2Br2", "space_group": "C2/m", "share_of_atoms": 0.5, "formation_energy_eV_per_atom": -1.058, "structure_is_from": "OQMD"}, {"formula": "Pb2HgO2I2", "space_group": "C2/m", "share_of_atoms": 0.5, "formation_energy_eV_per_atom": -0.907, "structure_is_from": "our own calculations"}], "energy_above_that_mixture_meV_per_atom": 4}, "structure": {"cell": {"a": 11.994, "b": 4.037, "c": 8.464, "beta": 123.58}, "sites": [["Pb", "2a", 0, 0, 0], ["Pb", "2a", 0.3702, 0, 0.5529], ["Hg", "2a", 0.1838, 0, 0.7707], ["O", "2a", 0.3759, 0, 0.8332], ["O", "2a", 0.9949, 0, 0.7178], ["I", "2a", 0.7685, 0, 0.1297], ["Br", "2a", 0.6233, 0, 0.4469]], "relaxed_in": "r²SCAN+rVV10", "before_relaxation": {"source": "a calculated one from the Open Quantum Materials Database", "space_group": "Cm", "cell": {"a": 12.238, "b": 4.058, "c": 8.357, "beta": 122.06}, "sites": [["Pb", "2a", 0, 0, 0], ["Pb", "2a", 0.3785, 0, 0.5493], ["Hg", "2a", 0.1885, 0, 0.7697], ["O", "2a", 0.3809, 0, 0.835], ["O", "2a", 0.9985, 0, 0.7123], ["I", "2a", 0.7638, 0, 0.126], ["Br", "2a", 0.6248, 0, 0.4467]]}}, "notes_on_the_results": {"notes": ["Through its 3 O and 3 I, Pb1 shares a face with 1 Hg, edges with 5 Pb and 2 Hg, and corners with 8 Pb (Pb–I–Pb 112 to 132°) and 2 Hg. Through its 3 O, 2 I and 3 Br, Pb2 shares faces with 2 Pb and 1 Hg, edges with 3 Pb and 3 Hg, and corners with 8 Pb and 4 Hg. Through its 2 O, 2 I and 2 Br, Hg shares faces with 2 Pb, edges with 5 Pb and 2 Hg, and corners with 6 Pb.", "The formation energy is relative to fcc Pb, solid Hg, O₂ molecules, solid I₂ and solid Br₂.", "No moments survive from a start with parallel spins.", "The band gap is indirect, from the zone-boundary point k = (1, 0, 0) to a point near k = (0, 0.34, 0). The least direct gap lies at the zone-boundary point k = (0, 0, 0.5). Here k is in the reciprocal axes of the conventional cell."], "on_the_method": {"known_error": "On compounds with a large volume per atom in our tests, it missed measured formation enthalpies by 0.06 eV per atom and volumes by 1.7% on average. Its competing phases and elements may have used any of our builds. Put on one zero, their energies agreed within 0.13 meV per atom in nine of ten, but about one magnetic run in fifty ended in another state."}}, "run_times": {"relaxation_and_ground_state": ["The learned potential PET-MAD, first guess at the structure, which DFT may not use (7 atoms): 9 s on 4 vCPUs (AMD EPYC).", "r²SCAN+rVV10 single point, 2 runs (7 atoms): 6 s (45 k-points) and 13 s (60 k-points, spin-polarised) on 4 vCPUs (Intel Xeon).", "r²SCAN+rVV10 relaxation (7 atoms, 60 k-points, 8 steps): 28 s on 4 vCPUs (Intel Xeon).", "r²SCAN+rVV10 relaxation (7 atoms, 240 k-points, 3 steps): 13 s on 16 vCPUs (Intel Xeon).", "r²SCAN+rVV10 single point with band energies, 3 runs (7 atoms, 60 k-points): from 13 s (bands at 15 k-points) to 29 s (bands at 107 k-points) on 4 vCPUs (Intel Xeon), summing to 69 s.", "r²SCAN+rVV10+SOC single point with band energies, 2 runs (7 atoms, 45 k-points): 9 s (bands at 10 k-points) and 20 s (with a search for the band edges over many further k-points) on 16 vCPUs (Intel Xeon).", "Together these used 20 vCPU-minutes."]}}